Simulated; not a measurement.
{"formula": "As4Se2S3", "space_group": "C2/c", "property": "surface energy and band edges", "of": {"face": "(1 1 -1)", "termination": "Se, with As at 0.13 Å beneath it as cut"}, "method": {"name": "r²SCAN+rVV10 on a slab, with HSE06 for the band edges that are marked so", "program": "dft", "known_error": "In our tests on ten faces, ionisation energies were on average 0.4 eV off in HSE06 and 0.8 in r²SCAN, and up to 1.1 and 1.7 too low (MgO), and seven faces' affinities 0.3 and 0.4 eV off on average, and up to 0.9 and 1.2; the surface energy is untested."}, "notes": ["The band edges given are the crystal's own.", "The surface stress is rough: in our test on one face of a metal, it went from 0.8 to 1.9 N/m with the mesh and the thickness.", "Layers, chains or molecules can stay where the learned potential left them, with forces under the limit, so the outer atoms' moves are unsure.", "The cut breaks 2.7 As–S (2.28 Å), 2.7 As–Se (2.47 Å) and 1.4 As–As (2.57 Å) bonds per nm², for the two new faces together.", "The slab is bare and stoichiometric. A learned potential (PET-OMat) chose its cut and starting positions, from which r²SCAN+rVV10 relaxed it, with its middle held. A reconstruction may have been missed."], "caution": "Some of these results are doubtful; see the notes after them.", "structure": {"cell": {"a": 9.996, "b": 11.161, "c": 8.758, "beta": 109.2}, "sites": [["As", "8f", 0.1029, 0.0693, 0.1504], ["As", "8f", 0.1064, 0.4435, 0.4834], ["Se", "8f", 0.1782, 0.3725, 0.9019], ["S", "4e", 0, 0.3389, 0.25], ["S", "8f", 0.0788, 0.1266, 0.5742]], "relaxed_in": "r²SCAN+rVV10", "starting_structure": "a calculated one from the Alexandria database", "slab": {"atoms": 54, "thickness_A": 18.8, "surface_cell": {"a": 7.49, "b": 10.2, "gamma": 105.6}}}, "values": {"surface_energy_J_per_m2": null, "ionisation_energy_eV": 5.3, "electron_affinity_eV": 4.42, "ionisation_energy_hse06_eV": 5.59, "electron_affinity_hse06_eV": 4.22, "work_function_eV": 5.37, "gap_at_face_eV": 0.0, "tensile_surface_stress_averaged_over_directions_N_per_m": 0.0, "outer_atoms_move_out_from_slab_middle_A": {"Se": -0.47}}, "ground_state": {"method": "r²SCAN+rVV10", "program": "dft", "energy_above_hull_meV_per_atom": 93, "magnetic_order": "none"}, "notes_on_the_results": {"notes": ["Relaxed in a learned potential, the crystal would itself distort in this face's cell. That may have lowered the surface energy by up to 0.03 J/m², so it isn't given as a value. The slab's free planes may have distorted too, so its other values are less sure.", "Relaxing forms new As–S bonds of 2.27 Å in place of severed ones.", "It moves S atoms by up to 3.1 Å, so the values are of a face that has rearranged, and may no longer end as it was cut.", "The surface energy isn't converged with thickness: a thinner slab gives 0.32 J/m².", "The face has states of its own at the Fermi level. Moments or a larger reconstruction could open a gap and lower the energy.", "Broken As–Se, As–S and As–As bonds may be left dangling, and a face that rebonds can have a far lower energy and other band edges.", "HSE06 was run on a mesh that is coarse for a slab with no gap, so its band edges are less sure.", "The remaining notes are on the crystal's structure and ground state.", "At its size, the gap in r²SCAN+rVV10 is typically 20 to 40% too narrow, by our tests, and can be under half the real one."]}, "run_times": {"this_property": ["The learned potential PET-OMat, first guess at the structure, which DFT may not use (18 atoms): 12 s on 4 vCPUs (AMD EPYC).", "The learned potential PET-OMat, screening and relaxations of candidate slabs, 3 runs (at most 128 atoms): from 3.0 min (1 face) to 9.3 min (14 faces) on 16 vCPUs (AMD EPYC), summing to 16 min.", "r²SCAN+rVV10 relaxation in a fixed cell, 6 runs (cell with vacuum): from 28 s (36 atoms, 9 k-points, 6 steps) to 6.4 min (72 atoms, 6 k-points, 18 steps) on 16 vCPUs (AMD EPYC), summing to 12 min.", "r²SCAN+rVV10 single point, 17 runs: from 12 s (18 atoms, 80 k-points) to 7.2 min (108 atoms, 32 k-points, cell with vacuum) on 16 vCPUs, summing to 24 min.", "r²SCAN+rVV10 single point with band energies, 3 runs: from 7 s (18 atoms, 45 k-points, bands at 1 k-point) to 60 s (54 atoms, 12 k-points, bands at 17 k-points, cell with vacuum) on 16 vCPUs (AMD EPYC), summing to 77 s.", "HSE06 single point with band energies (18 atoms, 45 k-points, bands at 7 k-points): 54 s on 32 vCPUs (AMD EPYC).", "HSE06 single point, 2 runs (36 atoms, cell with vacuum): 70 s (4 k-points) and 2.0 min (6 k-points) on 16 vCPUs (AMD EPYC).", "Together these used 16 vCPU-hours.", "These runs were for 4 cuts of its faces together."]}}